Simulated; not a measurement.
{"formula": "PtO2", "space_group": "P6_3mc", "property": "point defect", "of": {"defect": "O vacancy", "site": ["O", "2a", 0, 0, 0.1133]}, "method": {"name": "r²SCAN+rVV10 supercell at one k-point, searched from several starting structures in PBEsol, corrected for its size, and set against HSE06's band edges", "program": "VASP 6.6.1, with our DFT code for the band edges and the permittivity, and pydefect 0.10.1 for the correction", "known_error": "Seven anion vacancies' levels were 0.6 eV from measured ones on average; formation energies were 0.5 eV off for Schottky and Frenkel pairs, nearly all in halides, and a like calculation of neutral oxygen vacancies was 0.8 eV off."}, "notes": ["Charges from +2 to −2 were calculated, in a supercell of 72 atoms whose images lie 10.3 Å apart. There, at one mean-value k-point, away from Γ, VASP relaxed eleven defect structures with PBEsol, and then, with r²SCAN+rVV10, the best at each charge that the defect held. A relaxation stops, often at its first step in the second functional, once it is predicted to gain under 4 meV more in the first or 8 meV in the second, and that gain is counted. One that runs out of steps may have up to 50 meV left. The size correction (after Kumagai and Oba) uses a static permittivity of 3.7 to 12.9 by axis. Of two sites it is on the one that is lowest at a charge of +2, by 0.01 eV in PBEsol. Its other charges were started only there, and on another site its levels may differ.", "The remaining notes are on the crystal's structure and ground state.", "In our tests on compounds of Rh, Ir, Pd, Pt or Au with oxygen or a halogen, the gap in r²SCAN+rVV10 was typically 30 to 50% narrower than HSE06's, which may itself be too wide."], "caution": "Some of these results are doubtful; see the notes after them.", "values": {"host_band_gap_eV": 3.04, "stable_charges": [0, -1, -2], "transition_levels": [{"charges": "0/-1", "above_valence_band_eV": 2.29, "below_conduction_band_eV": 0.75}, {"charges": "-1/-2", "above_valence_band_eV": 2.9, "below_conduction_band_eV": 0.15}], "formation_energy_with_fermi_level_at_valence_band_top_eV": {"0": 1.79, "-1": 4.08, "-2": 6.98}, "formation_energy_with_fermi_level_in_mid_gap_eV": 1.79, "growth_for_these_energies": {"chemical_potentials_from_elements_at_0_K_eV": {"O": -0.61}, "in_equilibrium_with": ["solid Pt₃O₄ from the Materials Project"]}, "unpaired_electrons": {"0": 0, "-1": 1, "-2": 2}, "capture_of_a_carrier": {"charge_before": -1, "captures": "hole", "zero_phonon_line_eV": 2.29, "relaxation_energy_eV": 0.25, "mean_phonon_energy_meV": 46, "huang_rhys_factor": 5.4, "classical_barrier_to_nonradiative_capture_eV": 4.24, "emission_peak_if_radiative_eV": 2.05, "emission_width_at_300_K_eV": 0.3}}, "structure": {"cell": {"a": 3.118, "c": 8.246}, "sites": [["Pt", "2b", "1/3", "2/3", 0], ["O", "2a", 0, 0, 0.1133], ["O", "2b", "1/3", "2/3", 0.387]], "relaxed_in": "r²SCAN+rVV10", "starting_structure": "a calculated one from the Materials Project"}, "ground_state": {"method": "r²SCAN+rVV10", "program": "our DFT code", "energy_above_hull_meV_per_atom": 73, "magnetic_order": "none"}, "notes_on_the_results": {"notes": ["Aligned by the mean electrostatic potential, HSE06's valence-band top lies 0.93 eV below r²SCAN+rVV10's, and its conduction-band bottom 0.52 eV above r²SCAN+rVV10's, whose gap is 1.60 eV with the supercell's settings. These values leave out spin–orbit coupling, which widens the ground state's gap by 0.02 eV. Unless it is said below, a deep level stays put while those edges move, so its depth changes by that edge's shift.", "At a charge of 0, its 3 nearest Pt (at first 2.03 Å away) move about 0.1 Å inwards. At a charge of −1, with one unpaired electron and 69% of the atoms' spin on two Pt and one O, its 3 nearest Pt (at first 2.03 Å away) move about 0.1 Å inwards. At a charge of −2, with two unpaired electrons and 85% of the atoms' spin on three Pt and three O, its 3 nearest Pt (at first 2.03 Å away) move about 0.1 Å inwards.", "By these energies the crystal can't form from O₂ at 1000 K and 1 bar (−1.10 eV for O), so the growth that needs the least of that gas is taken, whether or not it is the best.", "At a charge of −1 the defect can capture a hole from the valence-band top, which frees 2.29 eV. The atoms then move, by 1.2 amu^½ Å in mass-weighted distance, and give 0.25 eV to phonons, so the emission peaks at 2.05 eV. Of that relaxation, 0.06 eV is the correction for the cell's size, mostly for the ions' polarisation beyond it. The motion and its forces are only those within the cell. By the forces that set off that motion, the phonons' mean energy is 46 meV, and so the Huang–Rhys factor is 5.4. That makes the band 0.25 eV wide at half its height in the cold, and 0.30 eV at 300 K. The two states' parabolas cross 4.2 eV up, which is the classical barrier to capture without light. Any error in HSE06's gap passes into these energies. Stiff modes rule the phonons' mean energy, so the Huang–Rhys factor is a lower bound. In our tests in GaN, this method's emission peaks were 0.15 to 0.9 eV too low.", "That near the conduction-band bottom, and at so high a charge, (−1/−2) may not lie in the gap at all, given the error of the correction for the cell's size.", "The level (−1/−2) lies inside r²SCAN's own conduction band, and would leave the gap if it moved with that edge to HSE06's. Each charge's spin was chosen at a k-point that splits degenerate levels, and in PBEsol unless another came close there, so a higher one may be the true one. In such a compound of Pt, HSE06's gap may be too wide as well as too narrow, and the levels' depths err with it. The edges' error also passes into the formation energies of charged states, and of those with a shallow or localised carrier.", "The remaining notes are on the crystal's structure and ground state.", "The crystal lies 73 meV per atom above another structure of this formula, a measured one (COD 1530633) in space group Pnnm."]}, "run_times": {"this_property": ["Our DFT code, r²SCAN single point, 2 runs (6 atoms): 5 s (192 k-points) and 7 s (720 k-points) on 4 vCPUs (AMD EPYC).", "Our DFT code, r²SCAN single point with band energies, 3 runs (6 atoms, 192 k-points): from 6 s (bands at 30 k-points) to 8 s (bands at 89 k-points) on 4 vCPUs (AMD EPYC), summing to 20 s.", "Our DFT code, HSE06 single point with band energies (6 atoms, 192 k-points, bands at 5 k-points): 35 s on 16 vCPUs (Intel Xeon).", "Our DFT code, r²SCAN single point with band energies (6 atoms, 324 k-points, bands at 4 k-points): 9 s on 4 vCPUs (Intel Xeon).", "Our DFT code, r²SCAN DFPT Γ-point phonons, permittivity and Born charges with their ground state (6 atoms, 324 k-points, further k-points of its own for the field's response): 71 s on 4 vCPUs (Intel Xeon).", "pydefect, finite-size charge corrections, 12 runs: 2 to 3 s each on 4 vCPUs, summing to 28 s.", "Its runs, timed or not, include those on the perfect crystal, and any on an element, but not those behind its hull of competing phases."]}}